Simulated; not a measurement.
{"formula": "Nb2Mn3Si", "space_group": "P6_3/mmc", "property": "electric field gradients and quadrupole couplings", "method": {"name": "r²SCAN", "program": "dft", "known_error": "In our tests on 74 crystals, none a known magnet or with a U, 83 quadrupole couplings lay typically 10% from the measured ones, but small ones can be far off, and in four salts with nearly degenerate d orbitals Fe's Mössbauer splittings were mostly 1.6 to 3 times too large."}, "notes": ["The gradients are for atoms at rest. Vzz is the tensor's principal value of largest size. A coupling is the size of eQVzz/h, for the isotope's tabulated quadrupole moment Q (Stone, IAEA, INDC(NDS)-0833, 2021).", "The gradients are those of the magnetic state, whose order, uneven filling of the orbitals or slight distortion can give a site a gradient or an asymmetry that the structure's symmetry forbids. Where it makes a site's atoms differ, the largest is given. An NQR line leaves out the hyperfine field of that order, which would split it.", "The remaining notes are on the crystal's structure and ground state.", "r²SCAN can give a metal moments that are too large, or that the real one lacks, and can choose the wrong order."], "caution": "Some of these results are doubtful; see the notes after them.", "values": {"sites": {"Nb": {"Vzz_1e21_V_per_m2": -0.36, "asymmetry": 0.0, "Vzz_axis": "along c (towards a neighbouring Nb)", "isotope": "93Nb", "quadrupole_coupling_size_MHz": 2.82, "highest_NQR_line_MHz": 0.469}, "Mn": {"Vzz_1e21_V_per_m2": -4.19, "asymmetry": 0.37, "isotope": "55Mn", "quadrupole_coupling_size_MHz": 33.4, "highest_NQR_line_MHz": 9.78}, "Si": {"Vzz_1e21_V_per_m2": -3.14, "asymmetry": 0.0}}}, "structure": {"cell": {"a": 4.908, "c": 7.86}, "sites": [["Nb", "4f", "1/3", "2/3", 0.0638], ["Mn", "6h", 0.8298, 0.6596, 0.25], ["Si", "2a", 0, 0, 0]], "relaxed_in": "r²SCAN", "starting_structure": "a calculated one, made by putting other elements into a structure from the Materials Project or the Crystallography Open Database and relaxing it with the learned potential PET-OMat"}, "ground_state": {"method": "r²SCAN", "program": "dft", "energy_above_hull_meV_per_atom": 21, "magnetic_order": "antiferromagnetic", "kind_of_order_is_decided_in_this_method": false}, "notes_on_the_results": {"notes": ["By Löwdin's projections, Nb's d orbitals hold 4.39 electrons, and dxy + dx²−y² − (dxz + dyz)/2 − dz² is −0.07, with z along the axis of Vzz. These counts move charge from anions to cations, so they compare only between sites with like neighbours, and to about 0.03 electron. A positive imbalance makes Vzz more positive, but uneven p orbitals, which aren't counted, often outweigh it.", "At Mn and Si, a coarser mesh of k-points may change the gradient by up to a quarter, or by 0.04 × 10²¹ V/m² where it is small.", "The remaining notes are on the crystal's structure and ground state.", "The magnetic order is undecided, since the lowest states are too close to rank with confidence."]}, "run_times": {"this_property": ["r²SCAN single point with electric field gradients, 2 runs (12 atoms, spin-polarised): 29 s (700 k-points) and 52 s (1,352 k-points) on 16 vCPUs (AMD EPYC).", "r²SCAN single point (12 atoms, 700 k-points, spin-polarised): 33 s on 16 vCPUs (AMD EPYC).", "Together these used 30 vCPU-minutes."]}}